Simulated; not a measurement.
{"formula": "Cu3PSe3S", "space_group": "Cm", "property": "point defect", "of": {"defect": "interstitial S"}, "method": {"name": "r²SCAN supercell at one k-point, searched from several starting structures in PBEsol, corrected for its size, and set against HSE06's band edges", "program": "VASP 6.6.1, with our DFT code for the band edges and the permittivity, and pydefect 0.10.1 for the correction"}, "notes": ["Charges from +2 to −2 were calculated, in a supercell of 48 atoms whose images lie 10.1 Å apart. There, at one mean-value k-point, away from Γ, VASP relaxed 17 defect structures with PBEsol, and then, with r²SCAN, the best at each charge that the defect held. A relaxation stops, often at its first step in the second functional, once it is predicted to gain under 4 meV more in the first or 8 meV in the second, and that gain is counted. One that runs out of steps may have up to 50 meV left. The size correction (after Kumagai and Oba) uses a static permittivity of 12.4 to 13.0 by axis, from our DFT code's perturbation theory with r²SCAN. That functional gives this crystal a direct gap of only 0.52 eV, so the permittivity is a rough one, from a coarse k-mesh that avoids the points of high symmetry.", "The remaining notes are on the crystal's structure and ground state.", "r²SCAN puts Cu's and Ag's filled d levels too high, so such a compound's gap is typically 0.6 to 1.1 eV too narrow, and can close."], "caution": "Some of these results are doubtful; see the notes after them.", "structure": {"cell": {"a": 7.631, "b": 7.695, "c": 6.525, "beta": 125.21}, "sites": [["Cu", "2a", 0, 0, 0], ["Cu", "4b", 0.0215, 0.2646, 0.5257], ["P", "2a", 0.5215, 0, 0.0083], ["Se", "2a", 0.1551, 0, 0.7593], ["Se", "4b", 0.1388, 0.2603, 0.2568], ["S", "2a", 0.6315, 0, 0.7748]], "relaxed_in": "r²SCAN", "starting_structure": "a calculated one from the Open Quantum Materials Database"}, "values": {"host_band_gap_eV": 1.13, "stable_charges": [0], "further_charges_may_be_stable": true, "transition_levels": [], "formation_energy_with_fermi_level_at_valence_band_top_eV": {"+2": 2.74, "0": 2.24, "-1": 3.61, "-2": 4.98}, "formation_energy_with_fermi_level_in_mid_gap_eV": 2.24, "growth_for_these_energies": {"favours_the_defect": "most", "chemical_potentials_from_elements_at_0_K_eV": {"S": -0.33}, "in_equilibrium_with": ["the phases into which the crystal would decompose, in its place", "elemental Se", "solid Cu₃PS₄ from the Materials Project", "solid Cu₃PSe₄ from the Materials Project"]}, "opposite_growth": {"chemical_potentials_from_elements_at_0_K_eV": {"S": -0.58}, "in_equilibrium_with": ["the phases into which the crystal would decompose, in its place", "solid Cu₃PS₄ from the Materials Project", "solid Cu₃PSe₄ from the Materials Project", "solid CuP₂ from the Materials Project", "solid CuSe from our own calculations"], "adds_to_formation_energy_eV": 0.25}}, "ground_state": {"method": "r²SCAN", "program": "our DFT code", "energy_above_hull_meV_per_atom": 11, "magnetic_order": "none"}, "notes_on_the_results": {"notes": ["Aligned by the mean electrostatic potential, HSE06's valence-band top lies 0.55 eV below r²SCAN's, and its conduction-band bottom 0.15 eV above r²SCAN's, whose gap is 0.43 eV with the supercell's settings. Unless it is said below, a deep level stays put while those edges move, so its depth changes by that edge's shift.", "The defect is neutral at every Fermi level, with no level in the gap. No negative state was found to be stable in the gap (though the crossing (0/−1) lies only 0.24 eV inside the conduction band). It isn't clear whether one of its orbitals shifts with a band edge from r²SCAN to HSE06, which leaves its donor level (between 0.67 and 1.13 eV below the conduction-band bottom) unsettled.", "At a charge of 0, it has 1 S at 2.05 Å, 1 P at 2.08 Å and 1 Cu at 2.49 Å, and one S atom has moved 0.9 Å away from it.", "At a charge of −2 it or the atoms near it can rearrange, but the best such structure that was found misses being stable by 0.48 eV where it comes nearest: it has 1 P at 2.09 Å and 2 Cu at 2.22 to 2.27 Å, and one Se atom has moved 1.0 Å away from it.", "These energies put the crystal 9 meV per atom above its competing phases of other formulas, which is within the functional's error, so it is taken as level with them, which narrows the chemical potentials' range or fixes them. From its element at 0 K, whatever else that would form, it costs 0.33 eV less.", "These numbers aren't settled, and are only for information. With the Fermi level at the valence-band top, the formation energy came out at 2.33 eV at a charge of +1.", "At a charge of +2, where it isn't stable, the last carriers may be the band's own, which only so small a cell holds near the defect. Only its likeliest places were calculated, so a lower one may have been missed. Only the nearest neighbours are listed, so longer bonds may be left out.", "The remaining notes are on the crystal's structure and ground state.", "The crystal lies 11 meV per atom above another structure of this formula, one from our own calculations in space group Pmn2_1."], "on_the_method": {"known_error": "This sort of defect wasn't checked systematically, but donors' levels deeper than 0.1 eV were 0.4 eV from measured ones on average, and anion vacancies' 0.6 eV; formation energies were 0.5 eV off for Schottky and Frenkel pairs, nearly all in halides, and a like calculation of neutral oxygen vacancies was 0.8 eV off."}}, "run_times": {"this_property": ["Our DFT code, r²SCAN single point (8 atoms, 60 k-points): 7 s on 4 vCPUs (Intel Xeon 6975P-C).", "Our DFT code, HSE06 single point with band energies (8 atoms, 100 k-points, bands at 3 k-points): 86 s on 16 vCPUs (AMD EPYC).", "Our DFT code, r²SCAN single point with band energies (8 atoms, 128 k-points, bands at 4 k-points): 14 s on 4 vCPUs (AMD EPYC).", "Our DFT code, r²SCAN DFPT permittivity and Born charges with their ground state (8 atoms, 60 k-points): 2.8 min on 16 vCPUs (AMD EPYC).", "Our DFT code, r²SCAN DFPT Γ-point phonons with their ground state (8 atoms, 60 k-points): 11 min on 16 vCPUs (AMD EPYC).", "pydefect, finite-size charge corrections, 17 runs: 2 to 3 s each on 4 vCPUs (AMD EPYC), summing to 50 s.", "Its runs, timed or not, include those on the perfect crystal, and any on an element, but not those behind its hull of competing phases."]}}